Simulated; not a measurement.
{"material": "amorphous SiO₂/largely crystalline HfO₂ with an oxide layer of 50% In and 50% Sc", "family": "dipole layers between amorphous silica and largely crystalline hafnia", "design": {"dopant": "In", "codopant": "Sc", "share": 50}, "added_cations_1e14_per_cm2": {"In": 3.63, "Sc": 3.63}, "method": "Learned potentials made this structure. NEP89 quenched the two films, and PET-MAD relaxed them, and then, with every mass set to 25 u, melted the middle of the stack at 5000 K, held it at 3200 K for 4.5 ps, cooled it to 1400 K in 9 ps and then to 100 K, and relaxed it. r²SCAN at 500 eV (PAW, Γ point, dipole correction) then relaxed it for up to 12 steps, towards 0.12 eV/Å. Atoms tagged 0 stayed where the potentials put them, and those tagged 2 moved as one body. The undoped stacks' and crystalline oxides' values were calculated beforehand in the DFT code, with the same PAW files. A threshold shift is the vacuum step of a blank, which is the same stack with a layer of HfO₂, less this stack's.", "check_against_measurements": "This method missed its check: for six elements, differences between mean shifts were 0.32 V off, where 0.25 was allowed and predicting no change gives 0.44. That supports a large change's direction, and not its size. The other quantities are unchecked. No measured shift was compared for In. Measured with Sc alone, in other stacks: −0.05 V for a whole film of its oxide, with fixed charge taken out (Adachi et al., ECS Transactions 11(4), 157, 2007).", "limits": "There is no silicon channel, gate metal or fixed charge, and the layer was put at the interface by hand. The potentials have no explicit long-range electrostatics. PET-MAD's energies favour large dipoles more than r²SCAN's do, so it probably exaggerates differences between layers. The slab's free faces can set its gap. The melt's height is fixed by an assumed volume for each oxide, which the added thickness mostly repeats.", "note": "This is one small glass. Its step scatters from glass to glass by 0.6 to 1.2 V, depending on the layer, so only the mean of many is a prediction. A state's shares are as the DFT code divides it among the atoms, and another division would give other shares.", "zero_of_the_shifts": "The blank only adds HfO₂ to HfO₂, which should shift nothing, yet its vacuum step lies 0.26 ± 0.05 V from that of the stack with no layer, for an unknown cause. So the zero of these shifts is unsure by about that much, and those from the blank were mostly more negative than the measured ones. This layer's mean shift is negative from the blank and positive from the stack with no layer, so the calculation doesn't show which way it moves a threshold.", "threshold_shift_of_all_cells_V": {"mean": -0.08, "standard_error": 0.066, "cells": 127, "mean_from_the_stack_with_no_layer": 0.192}, "r2SCAN": {"vacuum_step_hafnia_less_silica_eV": -1.08, "slab_gap_eV": 3.236, "highest_filled_state_shares": {"O": 0.94, "Si": 0.0, "Hf": 0.05, "In": 0.0, "Sc": 0.0}, "lowest_empty_state_shares": {"O": 0.51, "Si": 0.02, "Hf": 0.05, "In": 0.37, "Sc": 0.04}, "threshold_shift_V": 0.313, "largest_force_left_eV_per_angstrom": 0.101, "dopants": {"In": {"effective_coordination_number": 5.09, "oxygen_bond_angstrom": 2.151, "share_of_its_oxygens_on_Si": 0.37, "share_of_its_oxygens_on_Hf": 0.68}, "Sc": {"effective_coordination_number": 5.09, "oxygen_bond_angstrom": 2.099, "share_of_its_oxygens_on_Si": 0.36, "share_of_its_oxygens_on_Hf": 0.73}}, "Si_O_Si_bridges": 41, "oxygens_on_one_Si": 14, "O_O_bonds": 0}, "structure_from_the_learned_potentials": {"cell_angstrom": [10.5, 10.5, 29.0], "elements": "O Si Si O O Si Si O O Si O O O O O O Si Si O O O O O Si O O O O O Si O O Si Si Si O O O O O Si O Si O O Si O Si O O O O O O Si Si Si O Si O Si O O O O O Si Si Si O O O O O Hf O O O O O Hf O Hf O Hf O O O O Hf O O O O O Hf O Hf Hf O Hf O O Hf Hf O O O O Hf O O Hf O O Hf Hf O Hf Hf O Hf Hf O O O Hf O O O O Hf O Hf O O Hf Hf O O O O O O In In O Sc O O In O O O Sc Sc O O O O O In O Sc", "tags": "10001001011011011111001100001111101001110010110010011001110010110010011122221221212122121122222112222121121211221221121211111121211221122211111111111111111111111111", "positions_angstrom": [[0.771, 5.036, 9.413], [0.858, 0.258, 6.615], [0.683, 7.931, 6.267], [0.767, 7.976, 7.898], [6.293, 1.353, 12.436], [5.648, 7.048, 6.522], [1.409, 3.101, 6.68], [2.843, 1.627, 16.0], [6.904, 7.275, 5.47], [6.971, 1.802, 13.871], [10.448, 9.539, 12.445], [8.52, 2.298, 8.143], [5.926, 8.87, 12.412], [1.59, 4.853, 15.335], [2.857, 6.079, 7.987], [1.698, 1.663, 13.193], [4.556, 1.508, 18.888], [7.305, 1.056, 11.193], [8.915, 7.683, 11.399], [2.01, 9.181, 10.135], [10.346, 3.455, 6.422], [1.143, 9.414, 5.733], [3.876, 2.929, 18.327], [9.438, 9.22, 11.252], [4.306, 6.373, 5.866], [8.108, 4.556, 6.921], [7.948, 8.412, 7.554], [8.141, 2.042, 5.67], [8.134, 10.202, 11.524], [7.556, 2.546, 9.408], [8.446, 5.191, 11.987], [2.27, 6.723, 10.666], [2.635, 4.884, 14.041], [8.178, 8.204, 5.934], [5.887, 8.274, 10.879], [1.36, 10.481, 8.138], [1.685, 6.778, 5.739], [3.719, 3.738, 14.432], [6.507, 9.147, 9.613], [2.788, 8.612, 12.566], [8.206, 0.493, 6.223], [6.148, 6.028, 7.67], [8.727, 4.36, 13.377], [6.993, 0.261, 7.318], [1.906, 4.352, 12.697], [2.865, 8.166, 11.029], [1.627, 2.932, 8.267], [8.802, 3.104, 6.746], [9.981, 9.417, 9.746], [5.395, 8.51, 7.251], [6.852, 3.969, 9.172], [8.334, 2.317, 10.856], [2.979, 4.271, 9.98], [9.749, 0.4, 6.737], [2.838, 5.842, 6.393], [1.5, 3.58, 9.712], [8.109, 6.348, 10.897], [6.545, 6.793, 10.954], [6.639, 9.308, 7.987], [1.596, 1.596, 6.047], [0.989, 3.002, 12.534], [2.412, 4.269, 6.107], [4.355, 8.129, 10.457], [6.516, 1.308, 9.769], [9.667, 7.594, 5.744], [8.064, 9.692, 5.228], [2.297, 5.682, 9.459], [0.899, 9.18, 8.988], [7.376, 5.182, 8.238], [8.349, 5.964, 9.32], [10.069, 3.439, 13.185], [0.894, 2.713, 10.92], [4.653, 6.604, 21.96], [4.323, 8.354, 23.771], [3.175, 10.104, 23.345], [7.132, 4.854, 23.725], [1.141, 9.394, 15.444], [9.576, 8.357, 23.768], [7.175, 10.108, 21.765], [1.191, 0.411, 17.616], [0.511, 1.355, 22.239], [3.479, 10.209, 14.394], [5.768, 4.854, 22.247], [8.713, 8.049, 20.051], [3.178, 3.104, 23.343], [1.88, 4.86, 23.721], [4.914, 0.581, 17.588], [7.181, 6.598, 21.763], [7.889, 0.566, 14.374], [7.91, 9.787, 19.731], [4.651, 3.104, 21.952], [4.649, 10.107, 21.961], [9.902, 6.608, 21.955], [1.878, 1.355, 23.711], [9.575, 4.86, 23.772], [1.626, 10.105, 19.535], [1.229, 6.308, 17.899], [8.431, 6.605, 23.348], [5.766, 1.357, 22.25], [9.573, 1.35, 23.767], [8.429, 3.106, 23.353], [8.664, 8.295, 15.52], [1.925, 3.108, 21.759], [2.214, 3.078, 19.71], [7.718, 6.573, 15.952], [7.181, 3.105, 21.767], [9.855, 9.914, 18.782], [9.901, 3.109, 21.963], [0.686, 1.485, 20.082], [10.109, 4.95, 18.42], [9.895, 10.105, 21.95], [7.134, 8.354, 23.717], [2.206, 6.536, 19.682], [1.925, 10.102, 21.758], [1.93, 6.604, 21.759], [7.457, 3.23, 19.558], [7.506, 6.605, 19.577], [4.32, 1.359, 23.771], [2.787, 10.179, 16.493], [3.177, 6.604, 23.346], [3.32, 4.755, 19.878], [6.766, 0.474, 16.437], [4.894, 4.946, 18.462], [6.352, 3.59, 17.993], [0.809, 4.86, 20.098], [3.96, 6.904, 18.847], [0.516, 4.859, 22.244], [9.022, 3.3, 18.051], [1.882, 8.357, 23.715], [8.812, 0.805, 16.772], [8.404, 1.367, 19.633], [8.429, 10.104, 23.347], [7.132, 1.359, 23.726], [9.982, 1.548, 18.299], [6.09, 8.369, 20.032], [4.322, 4.85, 23.766], [0.515, 8.358, 22.24], [5.764, 8.356, 22.247], [8.847, 6.334, 17.703], [5.782, 1.628, 19.948], [6.109, 4.964, 20.156], [8.66, 4.936, 19.895], [1.1, 3.271, 17.988], [3.196, 1.134, 19.753], [2.558, 6.615, 16.292], [3.823, 1.734, 14.158], [6.396, 7.215, 14.597], [5.086, 8.424, 18.202], [5.808, 1.849, 15.015], [3.091, 9.35, 18.399], [4.477, 8.209, 14.104], [6.299, 6.61, 17.753], [1.144, 8.262, 20.133], [7.022, 9.582, 17.937], [2.643, 3.483, 16.522], [1.536, 10.001, 13.476], [6.03, 9.586, 15.339], [7.568, 3.259, 13.642], [3.782, 8.273, 16.189], [3.834, 5.068, 16.801], [8.656, 5.321, 14.693], [9.926, 9.481, 16.677], [3.205, 6.403, 14.142], [7.358, 9.032, 13.989]]}, "structure_after_r2SCAN": {"cell_angstrom": [10.5, 10.5, 29.0], "elements": "O Si Si O O Si Si O O Si O O O O O O Si Si O O O O O Si O O O O O Si O O Si Si Si O O O O O Si O Si O O Si O Si O O O O O O Si Si Si O Si O Si O O O O O Si Si Si O O O O O Hf O O O O O Hf O Hf O Hf O O O O Hf O O O O O Hf O Hf Hf O Hf O O Hf Hf O O O O Hf O O Hf O O Hf Hf O Hf Hf O Hf Hf O O O Hf O O O O Hf O Hf O O Hf Hf O O O O O O In In O Sc O O In O O O Sc Sc O O O O O In O Sc", "tags": "10001001011011011111001100001111101001110010110010011001110010110010011122221221212122121122222112222121121211221221121211111121211221122211111111111111111111111111", "positions_angstrom": [[0.816, 5.038, 9.454], [0.858, 0.258, 6.615], [0.683, 7.931, 6.267], [0.767, 7.976, 7.898], [6.322, 1.44, 12.408], [5.648, 7.048, 6.522], [1.409, 3.101, 6.68], [3.098, 1.754, 15.83], [6.904, 7.275, 5.47], [7.083, 1.96, 13.786], [10.507, 9.59, 12.423], [8.52, 2.298, 8.143], [5.988, 8.967, 12.314], [1.789, 4.97, 15.134], [2.857, 6.079, 7.987], [1.824, 1.726, 13.136], [4.796, 1.666, 18.677], [7.329, 1.077, 11.178], [8.96, 7.744, 11.351], [2.02, 9.131, 10.111], [10.346, 3.455, 6.422], [1.143, 9.414, 5.733], [4.138, 3.087, 18.099], [9.494, 9.275, 11.239], [4.306, 6.373, 5.866], [8.108, 4.556, 6.921], [7.948, 8.412, 7.554], [8.141, 2.042, 5.67], [8.172, 10.236, 11.542], [7.561, 2.551, 9.402], [8.612, 5.245, 11.888], [2.37, 6.691, 10.683], [2.816, 4.979, 13.827], [8.178, 8.204, 5.934], [5.931, 8.288, 10.834], [1.36, 10.481, 8.138], [1.685, 6.778, 5.739], [3.91, 3.838, 14.206], [6.562, 9.173, 9.601], [2.886, 8.666, 12.497], [8.206, 0.493, 6.223], [6.148, 6.028, 7.67], [8.874, 4.444, 13.29], [6.993, 0.261, 7.318], [2.009, 4.395, 12.547], [2.932, 8.157, 10.989], [1.627, 2.932, 8.267], [8.802, 3.104, 6.746], [9.992, 9.484, 9.726], [5.395, 8.51, 7.251], [6.852, 3.969, 9.172], [8.365, 2.32, 10.828], [3.034, 4.243, 9.933], [9.749, 0.4, 6.737], [2.838, 5.842, 6.393], [1.539, 3.575, 9.708], [8.175, 6.399, 10.848], [6.603, 6.814, 10.939], [6.639, 9.308, 7.987], [1.596, 1.596, 6.047], [1.091, 3.041, 12.484], [2.412, 4.269, 6.107], [4.41, 8.129, 10.384], [6.523, 1.314, 9.767], [9.667, 7.594, 5.744], [8.064, 9.692, 5.228], [2.348, 5.666, 9.468], [0.899, 9.18, 8.988], [7.376, 5.182, 8.238], [8.368, 5.989, 9.273], [10.185, 3.478, 13.155], [0.938, 2.686, 10.888], [4.913, 6.769, 21.731], [4.583, 8.519, 23.542], [3.435, 10.269, 23.116], [7.392, 5.019, 23.496], [1.353, 9.449, 15.32], [9.836, 8.522, 23.539], [7.435, 10.273, 21.537], [1.445, 0.57, 17.417], [0.771, 1.52, 22.01], [3.651, 10.319, 14.215], [6.028, 5.019, 22.018], [8.961, 8.207, 19.848], [3.438, 3.269, 23.114], [2.14, 5.025, 23.492], [5.146, 0.692, 17.414], [7.441, 6.763, 21.535], [8.05, 0.744, 14.23], [8.172, 9.95, 19.533], [4.911, 3.269, 21.723], [4.909, 10.272, 21.732], [10.162, 6.773, 21.726], [2.138, 1.52, 23.482], [9.835, 5.025, 23.543], [1.864, 10.263, 19.33], [1.446, 6.483, 17.681], [8.691, 6.77, 23.119], [6.026, 1.522, 22.021], [9.833, 1.515, 23.538], [8.689, 3.27, 23.124], [8.842, 8.432, 15.324], [2.185, 3.273, 21.53], [2.458, 3.239, 19.482], [7.894, 6.71, 15.784], [7.441, 3.27, 21.538], [10.118, 10.069, 18.596], [10.161, 3.274, 21.734], [0.926, 1.657, 19.854], [10.346, 5.112, 18.196], [10.155, 10.27, 21.721], [7.394, 8.519, 23.488], [2.441, 6.696, 19.459], [2.185, 10.267, 21.529], [2.19, 6.769, 21.53], [7.709, 3.394, 19.32], [7.755, 6.773, 19.367], [4.58, 1.524, 23.542], [3.017, 10.317, 16.325], [3.437, 6.768, 23.117], [3.56, 4.912, 19.64], [7.001, 0.606, 16.275], [5.132, 5.106, 18.231], [6.613, 3.758, 17.751], [1.056, 5.023, 19.866], [4.208, 7.065, 18.662], [0.776, 5.024, 22.015], [9.273, 3.459, 17.822], [2.142, 8.522, 23.486], [9.068, 0.911, 16.568], [8.654, 1.526, 19.394], [8.689, 10.269, 23.118], [7.392, 1.524, 23.497], [10.234, 1.706, 18.058], [6.342, 8.528, 19.82], [4.582, 5.015, 23.537], [0.775, 8.523, 22.011], [6.024, 8.521, 22.018], [9.092, 6.526, 17.493], [6.036, 1.803, 19.718], [6.358, 5.124, 19.921], [8.913, 5.103, 19.666], [1.349, 3.442, 17.758], [3.441, 1.305, 19.539], [2.718, 6.76, 16.043], [4.016, 1.829, 13.957], [6.612, 7.342, 14.396], [5.311, 8.574, 18.009], [5.964, 2.0, 14.958], [3.333, 9.497, 18.219], [4.674, 8.315, 13.974], [6.526, 6.769, 17.53], [1.388, 8.418, 19.912], [7.286, 9.712, 17.747], [2.892, 3.622, 16.309], [1.674, 10.069, 13.377], [6.237, 9.718, 15.19], [7.65, 3.41, 13.5], [3.993, 8.39, 16.012], [4.039, 5.249, 16.588], [8.851, 5.414, 14.588], [10.121, 9.548, 16.528], [3.42, 6.482, 13.9], [7.552, 9.174, 13.825]]}, "run_times": ["melt and quench of 2 cells with the learned potential PET-MAD, 64 runs (164 atoms): 2,557 to 7,213 s each on 4 vCPUs (AMD EPYC, Intel Xeon).", "r²SCAN relaxation, 128 runs (164 atoms): 101 to 719 s each on 16 vCPUs (AMD EPYC, Intel Xeon).", "HSE06 single point, 4 runs (164 atoms): 594 to 761 s each on 16 vCPUs (AMD EPYC, Intel Xeon)."]}